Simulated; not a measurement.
{"formula": "Mg2RhBi5", "space_group": "Cmcm", "property": "orbital make-up of the electronic states", "method": {"name": "r²SCAN+rVV10, with Löwdin's projections of the states", "program": "our DFT code", "known_error": "In our tests on 61 crystals, our DFT code and VASP agreed within 0.05 eV on a centre and 1 point on a share nine times in ten, but another choice of orbitals often changes a share by 10 to 60% of itself, and typically moves a centre by 0.1 eV, or by 0.3 for an early metal's d and 0.7 for a metal's p."}, "notes": ["Our DFT code projects the states on free atoms' orbitals, made orthogonal by Löwdin's method, and our own script averages over energy, so counts and shares are approximate.", "A shell's centre is the mean energy of the middle 80% of its filled states, over all its element's atoms, and its marks are the means around their 10% and 90% points. Its count includes its share of the bonds, so a formally empty shell has one too.", "Energies are from the Fermi level, and states are counted down to −12 eV, or −17 for Bi 6s and Bi 6p. A shell may have gaps between its marks, so its centre is a mean and needn't be a level. Weight in a distant band can pull a mark far out, and the centre too.", "Densities of states are of both spins, and are converged to about 5%, except beside narrow peaks and in dips. Those at the Fermi level are averaged over about 0.1 eV, so beside a steep edge they take in its tail.", "The rest of the states lies in shells that aren't named, such as most elements' outer s, or in no orbital, as between the atoms. Most metals' empty p shells aren't projected on, so their neighbours' counts and shares take in part of that weight.", "These states are calculated without spin–orbit coupling, which would split Bi 6p."], "values": {"filled_shells": {"Rh 4d": {"electrons_per_atom": 8.7, "centre_eV": -2.46, "lower_mark_eV": -4.1, "upper_mark_eV": -1.1}, "Bi 6s": {"electrons_per_atom": 1.9, "centre_eV": -10.97, "lower_mark_eV": -12.5, "upper_mark_eV": -6.3}, "Bi 6p": {"electrons_per_atom": 3.4, "centre_eV": -2.76, "lower_mark_eV": -6.0, "upper_mark_eV": -0.7}}, "states_at_the_fermi_level_per_eV_per_atom": 0.42, "mean_states_per_eV_per_atom_in_ranges_from_the_fermi_level": {"−1.5 to 0 eV": 0.57, "−0.3 to 0 eV": 0.48, "0 to 0.3 eV": 0.39, "0 to 1.5 eV": 0.41}, "shares_at_the_fermi_level_percent": {"Bi 6p": 67, "Rh 4d": 16, "Bi 6s": 6, "the rest": 11}, "states_at_the_fermi_level_per_eV_per_atom_of_its_element": {"Rh 4d": 0.54, "Bi 6s": 0.038, "Bi 6p": 0.45}}, "structure": {"cell": {"a": 4.255, "b": 9.234, "c": 22.318}, "sites": [["Mg", "8f", 0, 0.2332, 0.1779], ["Rh", "4c", 0, 0.819, 0.25], ["Bi", "4c", 0, 0.5257, 0.25], ["Bi", "8f", 0, 0.0687, 0.6303], ["Bi", "8f", 0, 0.3373, 0.5346]], "relaxed_in": "r²SCAN+rVV10", "starting_structure": "a calculated one from the Alexandria database"}, "ground_state": {"method": "r²SCAN+rVV10", "program": "our DFT code", "energy_above_hull_meV_per_atom": 104, "magnetic_order": "none"}, "notes_on_the_results": {"notes": ["Within 1.5 eV of the Fermi level the density of states, per eV and atom and averaged over about 0.1 eV, is highest (0.83) at the lower end of that range. Within 1.5 eV of the Fermi level it is lowest (0.25) at +0.95 eV."]}, "run_times": {"this_property": ["Our DFT code, r²SCAN+rVV10 single point with density of states (16 atoms, 243 k-points, 867-point k-mesh for the density of states): 93 s on 16 vCPUs (Intel Xeon)."]}}